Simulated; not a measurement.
{"formula": "(Br5)(AsF6)", "space_group": "C2/c", "property": "effective masses", "method": {"name": "r²SCAN+rVV10 without spin–orbit coupling or phonons, as the bare bands' conductivity masses, averaged over each edge's carriers at 300 K", "program": "The DFT code and BoltzTraP2 26.3.1", "known_error": "We have no test on crystals of molecules or on bands as narrow as its electrons', whose masses depend strongly on the functional, and whose real carriers often hop as small polarons."}, "notes": ["A carrier's mass is the harmonic mean over directions.", "The distance to the next band is the least at one k-point, among the states within 0.1 eV of the edge.", "Coordinates of k are in the reciprocal axes of the conventional cell."], "caution": "The crystal's structure or ground state is in some doubt; see the notes after the results.", "structure": {"cell": {"a": 12.84, "b": 8.815, "c": 10.636, "beta": 100.87}, "sites": [["As", "4e", 0, 0.3588, 0.25], ["Br", "4a", 0, 0, 0], ["Br", "8f", 0.0756, 0.2418, 0.924], ["Br", "8f", 0.1981, 0.1511, 0.8122], ["F", "8f", 0.0376, 0.3625, 0.4174], ["F", "8f", 0.0939, 0.2206, 0.2416], ["F", "8f", 0.0947, 0.502, 0.7403]], "relaxed_in": "r²SCAN+rVV10", "starting_structure": "a calculated one from the Open Quantum Materials Database"}, "values": {"electron_mass_mₑ": 7.6, "electron_masses_by_direction_mₑ": {"along b": 5.3, "at 2° from [10−1]": 5.7, "at 9° from [101]": 31}, "electron_density_of_states_mass_mₑ": 7.8, "effective_density_of_conduction_states_at_300_K_per_cm3": 5.5e+20, "conduction_bottom_at": "near k = (0, 0.67, 0)", "distance_to_the_next_conduction_band_eV": 0.0, "hole_mass_mₑ": 2.5, "hole_masses_by_direction_mₑ": {"at 7° from the normal to the ab plane": 1.6, "at 7° from a": 3.1, "along b": 4.2}, "hole_density_of_states_mass_mₑ": 2.6, "effective_density_of_valence_states_at_300_K_per_cm3": 1e+20, "valence_top_at": "zone-boundary point k = (1, 0, 0)", "distance_to_the_next_valence_band_eV": 0.16}, "ground_state": {"method": "r²SCAN+rVV10", "program": "dft", "energy_above_hull_meV_per_atom": 30, "magnetic_order": "none"}, "notes_on_the_results": {"notes": ["The remaining notes are on the crystal's structure and ground state.", "The crystal's relaxation moved far from the starting structure.", "The crystal lies 30 meV per atom above another structure of this formula, one built by analogy with a form of AsI₅F₆, in space group C2/c too but with its atoms arranged differently.", "In our tests on crystals of molecules, so narrow a gap in r²SCAN+rVV10 was typically 25 to 40% narrower than HSE06's, which may itself be too narrow."]}, "run_times": {"this_property": ["r²SCAN+rVV10 single point with band energies, 5 runs (24 atoms, 18 k-points): from 11 s (bands at 30 k-points) to 46 s (bands at 320 k-points) on 16 vCPUs (AMD EPYC), summing to 2.4 min.", "r²SCAN+rVV10 single point with band energies (24 atoms, 18 k-points, bands at 2 k-points): 14 s on 4 vCPUs (AMD EPYC).", "BoltzTraP2, band interpolation and Boltzmann transport (24 atoms, 6 bands, 276 irreducible k-points): 6 s on 4 vCPUs (Intel Xeon).", "Together these used 39 vCPU-minutes."]}}